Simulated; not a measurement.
{"formula": "PbO", "space_group": "P4/nmm", "property": "point defect", "of": {"defect": "Tb on Pb's site"}, "method": {"name": "HSE06 supercell at one k-point, with the atoms relaxed from where r²SCAN+rVV10 left them after a search in PBEsol, and corrected for its size, with r²SCAN+rVV10's changes of energy in a larger supercell of 100 atoms, with the 4f electrons of Tb held in the core, as many as Tb³⁺ has", "program": "VASP 6.6.1, with our DFT code for the band gap and the permittivities, and pydefect 0.10.1 for the correction", "known_error": "This sort of defect wasn't checked systematically, but donors' levels deeper than 0.1 eV were 0.3 eV from measured ones on average, and anion vacancies' 0.5 eV; any level at which the 4f shell of Tb gains or loses an electron is missing, and so is any charge that needs one; those tests had no larger supercell and no relaxation in the hybrid."}, "notes": ["Charges from +1 to −1 were calculated, in a supercell of 48 atoms whose images lie 10.2 Å apart. There, at one mean-value k-point, away from Γ, VASP relaxed eight defect structures with PBEsol, and then, with r²SCAN+rVV10, the best at each charge that the defect held. A relaxation stops, often at its first step in the second functional, once it is predicted to gain under 4 meV more in the first or 8 meV in the second, and that gain is counted. One that runs out of steps may have up to 50 meV left. The size correction (after Kumagai and Oba) uses a static permittivity of 8.5 to 19.5 by axis.", "Only the nearest neighbours are listed, so longer bonds may be left out.", "A shallow level's depth isn't the hybrid's own, since the model takes its mass and permittivity from the study in r²SCAN.", "The remaining notes are on the crystal's structure and ground state.", "The gap in r²SCAN+rVV10 is typically 20 to 30% too narrow, by our tests."], "caution": "Some of these results are doubtful; see the notes after them.", "values": {"host_band_gap_eV": 1.96, "stable_charges": [1, 0], "further_charges_may_be_stable": true, "transition_levels": [{"charges": "+1/0", "above_valence_band_eV": 1.94, "below_conduction_band_eV": 0.02, "kind": "shallow donor"}]}, "structure": {"origin_choice": 2, "cell": {"a": 3.979, "c": 5.012}, "sites": [["Pb", "2c", 0.25, 0.25, 0.2363], ["O", "2a", 0.75, 0.25, 0]], "relaxed_in": "r²SCAN+rVV10", "starting_structure": "a measured one from the Crystallography Open Database"}, "ground_state": {"method": "r²SCAN+rVV10", "program": "our DFT code", "energy_above_hull_meV_per_atom": 0, "magnetic_order": "none"}, "notes_on_the_results": {"notes": ["VASP then relaxed the perfect cell and three of the defect's structures in HSE06, on the same lattice but without dispersion forces. The perfect cell's atoms moved by up to 0.02 Å, which gained 0.07 eV, and the defect's structures were given the same moves beforehand. The valence-band top is the perfect cell's highest level, moved by r²SCAN's step from its k-point to the true top. The gap of 1.96 eV is HSE06's by our DFT code on r²SCAN's structure, plus the 0.07 eV by which relaxing widened it at the cell's k-point. These values leave out spin–orbit coupling, which narrows the ground state's gap by 0.05 eV.", "With r²SCAN+rVV10, VASP also relaxed the states that are stable or nearly so in a larger supercell, of 100 atoms whose images lie 12.9 Å apart, and corrected them likewise. That changed their energies by −0.01 eV at +1 and +0.05 eV at 0. HSE06 wasn't run in that cell, and its energies at those charges are given the same changes.", "As the Fermi level rises through the gap, the defect's charge goes from +1 to 0. (+1/0) is shallow: no deeper state of its electron was found, and a hydrogen-like model with a calculated band mass of 0.34 free-electron masses binds it by roughly 0.021 eV. No negative state was found to be stable in the gap (though the crossing (+1/−1) lies only 0.16 eV inside the conduction band).", "Counting from the valence-band top, the study from r²SCAN+rVV10's energies, in HSE06's gap of 1.89 eV on r²SCAN's structure, has (+1/0) at 1.83 eV.", "At a charge of +1, it has 4 O at 2.17 Å, where Pb had 4 O at 2.31 Å.", "The defect's own relaxation in HSE06 gained 0.01 eV at +1, 0.01 eV at 0 and 0.01 eV at −1.", "The 4f electrons of Tb are held in the core, so any band edge, level or trapping that they would bring is left out. At a charge of −1 the extra electrons spread widely from each of the search's usual starting structures that settled in PBEsol, whose conduction band lies too low. So two distorted starting structures were relaxed again at a k-point where that band lies 0.38 eV higher. None gave a settled structure with those electrons localised in the gap. A DX centre isn't ruled out."]}, "run_times": {"this_property": ["Our DFT code, r²SCAN single point, 2 runs (4 atoms): 4 s (108 k-points) and 4 s (490 k-points) on 4 vCPUs (Intel Xeon).", "Our DFT code, r²SCAN single point with band energies, 3 runs (4 atoms): from 3 s (108 k-points, bands at 89 k-points) to 5 s (216 k-points, bands at 4 k-points) on 4 vCPUs, summing to 12 s.", "Our DFT code, HSE06 single point with band energies (4 atoms, 108 k-points, bands at 1 k-point): 11 s on 16 vCPUs (AMD EPYC).", "Our DFT code, r²SCAN DFPT Γ-point phonons, permittivity and Born charges with their ground state (4 atoms, 192 k-points, further k-points of its own for the field's response): 22 s on 4 vCPUs (AMD EPYC).", "pydefect, finite-size charge corrections, 10 runs: 2 to 3 s each on 4 vCPUs, summing to 26 s.", "Its runs, timed or not, include those on the perfect crystal, and the semilocal search for the defect's structures."]}}